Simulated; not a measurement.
{"formula": "Li4ErY3Se8", "space_group": "R-3m", "property": "refractive index and optical absorption", "method": {"name": "r²SCAN by independent particles, moved to HSE06's gap, without excitons, local fields, phonons or spin–orbit coupling", "program": "our DFT code", "known_error": "We have no test with 4f electrons held in the core, and in our tests on 54 other crystals with direct gaps over 1.2 eV, it missed the refractive index measured below the gap by 3% on average."}, "notes": ["The 4f electrons of Er are held in the core, so every transition from or to them is missing, and the real crystal can absorb light below these onsets.", "The onsets share the error of HSE06's gap. In our tests on six semiconductors with 4f electrons in the core, HSE06's gap was narrower than the measured one, mostly an edge of absorption, by 0.35 eV on average and by up to 0.6.", "The remaining notes are on the crystal's structure and ground state.", "Er is calculated as trivalent, with its 4f electrons held in the core, so their moment and levels are left out. Its PAW file is pslibrary's, regenerated with an added f projector that was set by agreement with VASP.", "The gap in r²SCAN is typically 20 to 30% too narrow, by our tests."], "structure": {"cell": {"a": 8.104, "c": 19.466}, "sites": [["Li", "3a", 0, 0, 0], ["Li", "9e", 0.5, 0, 0], ["Er", "3b", 0, 0, 0.5], ["Y", "9d", 0.5, 0, 0.5], ["Se", "6c", 0, 0, 0.2507], ["Se", "18h", 0.1654, 0.8346, 0.5836]], "relaxed_in": "r²SCAN", "starting_structure": "a calculated one from the Alexandria database"}, "values": {"refractive_index_at_long_wavelengths": 2.46, "electronic_permittivity": 6.03, "refractive_index_at_589_nm": 2.62, "refractive_index_at_589_nm_by_polarisation": {"across c": 2.67, "along c": 2.53}, "birefringence_at_long_wavelengths": 0.099, "birefringence_at_589_nm": 0.136, "abbe_number": null, "onset_of_direct_absorption_at_1_per_μm_eV": 3.54, "onset_above_band_gap_eV": 1.14, "onset_of_direct_absorption_at_10_per_μm_eV": 3.59, "direct_absorption_at_589_nm_per_μm": 0, "efficiency_of_an_ideal_solar_cell_0.5_μm_thick_by_direct_absorption_percent": 0.8}, "ground_state": {"method": "r²SCAN", "program": "our DFT code", "energy_above_hull_meV_per_atom": 0, "magnetic_order_without_4f_moments": "none"}, "notes_on_the_results": {"notes": ["Every transition is moved up by 0.40 eV, which makes the least direct gap 2.40 eV, as in HSE06. That is also its band gap, to within 0.02 eV. The calculated cell is nearly 4 copies of a smaller one, whose bands it folds together, so the least direct gap here may be an indirect gap of that smaller cell.", "The transition across r²SCAN's least direct gap, at Γ in this cell's folded zone, is forbidden or nearly so: its Kane energy 2|p|²/m is under 0.01 eV. The first transition at that point whose mean Kane energy is 1 eV or more lies 1.18 eV higher.", "Direct absorption that is under 1 per μm, but can still matter in a thick piece, begins at the least direct gap of 2.40 eV.", "The polarisations' onsets lie close together: their spread, from where one reaches 1 per μm to where all do, is 0.02 eV.", "Up to 9 eV, the mean ε₂, smoothed by 0.1 eV, has peaks of 12 at 4.0 eV and 11 at 6.2 eV.", "The mean index rises by 0.1485 from 656 to 486 nm, for an Abbe number of 10.9, which doesn't count, since the crystal absorbs at or near those wavelengths.", "Sunlight (AM1.5G) offers 7.6 mA/cm² above the band gap of 2.39 eV, of which a film 500 nm thick on a mirror, with no reflection at its front, absorbs 0.4. With only the radiative loss of a perfect absorber with that gap, a film's efficiency would be 0.8%."]}, "run_times": {"this_property": ["Our DFT code, HSE06 single point with band energies (16 atoms, 3×3×3 k-mesh, bands at 3 k-points): 96 s on 16 vCPUs (Intel Xeon).", "Our DFT code, r²SCAN single point with independent-particle optics (16 atoms, 4×4×4 k-mesh, 181 bands, k·p interpolation between the k-points): 2.0 min on 4 vCPUs (Intel Xeon).", "Our DFT code, r²SCAN single point with independent-particle optics (16 atoms, 4×4×4 k-mesh, 1 k-point for the optics, 48 empty bands): 38 s on 4 vCPUs (Intel Xeon).", "Together these used 36 vCPU-minutes."]}}